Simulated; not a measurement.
{"step": "CH3N(C)CHCH* → CH3N(C)CHC* + H*", "face": "CoAl(110)", "about": "Part of a network of reactions for the thermal atomic layer deposition of CoAl on itself. The slab was cut from the crystal at rev-vdW-DF2's lattice (a = 2.839 Å), and is 6.2 Å thick, with its lowest 50% of atoms held and Al and Co outermost. It's the face that NiAl and RhAl have lowest in rev-vdW-DF2, and its surface energy is 5% above that of CoAl's own lowest, (210), at the middle of the film's range of chemical potentials. In rev-vdW-DF2's tests of this slab with Cl, CO and an adatom, a finer k-mesh than the energies' moved an energy of adsorption by up to 0.02 eV (0.8%), a wider cell (where the site was the same) by 0.006 eV (0.3%), and more held layers by 0.04 eV (1.9%), where the percentages are of those energies' mean size. The clean slab has no moment in rev-vdW-DF2, but r²SCAN+rVV10 has a magnetic state that is 41 meV an atom lower, which isn't used.", "method": "Plane-wave PAW DFT in our DFT code. rev-vdW-DF2 made the structures and vibrations, from starts that learned potentials proposed, and r²SCAN+rVV10, optB88-vdW and RPBE are single points on those structures. optB88-vdW is close kin to rev-vdW-DF2, so their agreement shows little, and RPBE has no dispersion, so it binds large fragments too weakly. A star marks what is adsorbed. Each fragment is alone in its cell on a clean face, where a film that grows is crowded and rough. Energies are electronic, with no zero-point energy unless they say so. The slab is Al32Co32, with its lowest 32 atoms held, in a cell of 0.91 nm² by 22.5 Å, with a dipole correction. Its k-mesh is 2×2 shifted for structures and 3×3 shifted for energies, which are extrapolated from a Gaussian smearing of 0.2 eV. Each energy had a search for lower electronic states. rev-vdW-DF2's also tested for a magnet, and the other methods have spin only where it found one. Wavenumbers are with the slab held still, so by the reduced mass the stretch of a bond to one of its atoms is too low, by up to about half where that atom is much the lighter. Reactants and products are each at their lowest found, and apart, from runs that aren't among those timed here. Atoms count as bonded within 1.22 times the sum of their covalent radii plus 0.1 Å, and hollows of different stacking aren't told apart.", "search": "The learned potential PET-MAD began 18 scans and 40 guesses with the bonds half made, and refined the lowest, which it also tried at 24 other places. Another learned potential climbed from 32 copies of the lowest tops. DFT tried 1 of the lowest paths, and a lower one may exist. Moves between sites and conformers are taken to be faster than the step. One calculator jumped between all these structures, which is the likely cause of any warning on its trajectory's energy.", "known_errors": ["Against 15 barriers of small molecules on Ru, Rh, Ir and NiAl, derived from measurements (three are those of functionals that match molecular beams, one of them RPBE), the mean absolute error was 0.41 eV (46% of the mean size) in rev-vdW-DF2, 0.50 (55%) in r²SCAN+rVV10, 0.35 (39%) in optB88-vdW and 0.16 (18%) in RPBE. On average rev-vdW-DF2 put the 7 from the gas 0.56 eV (77%) too low, the 5 splittings on the surface 0.29 eV (31%) too low and the 3 recombinations 0.28 eV (22%) too high. In rev-vdW-DF2, 29 differences between them of over 0.2 eV (0.87 on average) were 58% off, and 86% had the right sign. So rev-vdW-DF2 missed our pass mark (0.2 eV and 25%, with differences under 50% off and 85% right in sign). RPBE met it. Trends between faces are barely tested. No measured case had a halogen, a precursor or a large ligand, or was on Mo or a silicide.", "A random 162 steps were searched again on PET-MAD alone, about three times as hard and from another seed. In rev-vdW-DF2 its top was over 0.1 eV lower (about 14% of a typical barrier) in 24, and that much higher in 11. Only 10 of the lower ones were converged saddles that lead to the products, and those were at most 0.5 eV lower.", "As a test of the program alone, VASP made r²SCAN+rVV10 single points on the same structures for 1099 steps of smaller fragments without spin. Its barriers differed from our DFT code's by a mean 0.004 eV (0.6% of their mean size), and by at most 0.03."], "outcome": "The top is a saddle that was converged on DFT's forces, with a negative curvature along its mode. DFT relaxations from its two sides gave the structures before and after it. Those could stop at 0.05 eV/Å, so either may be a shelf and no true minimum.", "top_above_the_reactants_eV": {"rev-vdW-DF2": 0.24, "r²SCAN+rVV10": 0.29, "optB88-vdW": 0.27, "RPBE": 0.27, "range": "0.05 eV, 19% of their mean size (0.05 eV without RPBE)"}, "reaction_energy_eV": {"rev-vdW-DF2": -0.38, "r²SCAN+rVV10": -0.38, "optB88-vdW": -0.36, "RPBE": -0.36, "range": "0.02 eV, 5% of their mean size (0.02 eV without RPBE)", "signs": "agree"}, "rates": {"about": "By transition-state theory, at kT/h over the highest in free energy of the top and the two sides, with no tunnelling, diffusion or count of equivalent paths. Where two fragments meet, a constant is per site, and is to be multiplied by both coverages. The adsorbate's atoms vibrate harmonically on a rigid slab, with imaginary modes and those under 50 cm⁻¹ raised to that, which understates the entropy of what is loosely bound.", "°C": [200, 300, 400], "forward": {"rev-vdW-DF2_zero_point_change_to_the_top_eV": -0.12, "rev-vdW-DF2_prefactor_over_the_top_at_300_°C_per_s": "1.4e+13", "log10_rate_constant_per_s": {"rev-vdW-DF2": [11.7, 12.0, 12.3], "r²SCAN+rVV10": [11.2, 11.6, 11.9], "optB88-vdW": [11.4, 11.7, 12.0], "RPBE": [11.3, 11.7, 12.0], "range": [0.5, 0.4, 0.4], "range_without_RPBE": [0.5, 0.4, 0.4]}}, "backward": {"rev-vdW-DF2_zero_point_change_to_the_top_eV": -0.01, "rev-vdW-DF2_prefactor_over_the_top_at_300_°C_per_s": "9.4e+12", "log10_rate_constant_per_s": {"rev-vdW-DF2": [6.4, 7.6, 8.4], "r²SCAN+rVV10": [5.9, 7.2, 8.1], "optB88-vdW": [6.3, 7.5, 8.3], "RPBE": [6.3, 7.5, 8.3], "range": [0.5, 0.4, 0.3], "range_without_RPBE": [0.5, 0.4, 0.3]}}}, "in_rev-vdW-DF2": {"apart": {"CH3N(C)CHCH*": "C to 2 Al and 2 Co (×2); H to 1 Co", "CH3N(C)CHC*": "C to 2 Al and 2 Co (×2)", "H*": "H to 2 Co"}, "along_the_path": {"before": {"eV_against_the_top_on_the_structures_mesh": -0.23, "parting_C9–H10_Å": 1.18, "bonded": "C to 2 Al and 2 Co (×2); H to 1 Co"}, "top": {"eV_against_the_top_on_the_structures_mesh": 0.0, "parting_C9–H10_Å": 1.65, "bonded": "C to 2 Al and 2 Co (×2); H to 1 Co"}, "after": {"eV_against_the_top_on_the_structures_mesh": -0.49, "parting_C9–H10_Å": 2.9, "bonded": "C to 2 Al and 2 Co (×2); H to 2 Co"}}, "at_the_top": {"bonds_to_the_slab_Å": {"C1–Co(s)": [1.84, 1.87], "C1–Al(s)": [2.4, 2.4], "C9–Co(s)": [1.88, 1.91], "C9–Al(s)": [2.41, 2.42], "H10–Co(s)": [1.51]}, "own_bonds_Å": {"C1–N2": 1.37, "N2–C3": 1.46, "N2–C7": 1.39, "C7–C9": 1.39}, "bader_charge_e": -1.47, "bader_charges_e": {"C1": -0.36, "N2": -1.13, "C3": 0.32, "C7": 0.35, "C9": -0.74}, "work_function_eV": {"clean": 5.0, "with_it": 3.9}, "d_band_centre_of_the_bonded_atoms_when_clean_eV": -0.72, "moment_of_the_cell_μB": 0.57, "largest_move_of_a_slab_atom_Å": 0.23, "wavenumbers_cm-1": "667i 36 75 134 182 219 286 319 363 400 473 532 628 706 706 970 1046 1092 1159 1253 1307 1388 1433 1434 1455 1905 2945 3008 3053 3074", "structure_Å": "C1 0.00 0.00 1.14; N2 0.31 0.44 2.39; C3 -0.16 -0.24 3.60; H4 0.70 -0.60 4.20; H5 -0.77 -1.09 3.29; H6 -0.76 0.45 4.21; C7 1.12 1.57 2.44; H8 1.40 1.96 3.43; C9 1.47 2.07 1.20; H10 2.40 3.41 1.49; Al(s) -1.80 1.10 -0.01; Al(s) 1.63 -1.33 -0.01; Co(s) 0.74 1.05 -0.23; Co(s) -0.81 -1.13 -0.08; Al(s) 3.24 0.95 0.00; Al(s) -0.18 3.37 0.00; Co(s) 2.29 3.25 -0.01"}}, "doubts": ["Some of these results are doubtful; see the notes after them."], "notes_on_the_results": {"doubts": ["CH3N(C)CHCH* has a moment, but r²SCAN+rVV10 would make the whole slab a magnet. So that method ran without spin, and its energy includes rev-vdW-DF2's change with spin, of -0.01 eV.", "CH3N(C)CHCH* had the program's warning on its electronic state: unconfirmed state.", "CH3N(C)CHC* has a moment, but r²SCAN+rVV10 would make the whole slab a magnet. So that method ran without spin, and its energy includes rev-vdW-DF2's change with spin, of -0.01 eV.", "CH3N(C)CHC* had the program's warning on its electronic state: unconfirmed state.", "The top has a moment, but r²SCAN+rVV10 would make the whole slab a magnet. So that method ran without spin, and its energy includes rev-vdW-DF2's change with spin, of -0.00 eV."]}, "run_times": ["a search for a fragment's poses with the learned potential PET-MAD (74 atoms): 458 s on 16 vCPUs (AMD EPYC).", "a search for a step's saddles with the learned potential PET-MAD (74 atoms): 854 s on 16 vCPUs (Intel Xeon).", "rev-vdW-DF2 search for a saddle and its ends in our DFT code, with the learned potential PET-MAD choosing the steps (74 atoms): 534 s on 16 vCPUs (AMD EPYC).", "rev-vdW-DF2 relaxation of a slab in our DFT code (64 atoms): 17 s on 16 vCPUs (AMD EPYC).", "rev-vdW-DF2 single point on a slab in our DFT code, with a search for lower electronic states, 4 runs (64 to 74 atoms): 11 to 730 s each on 16 vCPUs (AMD EPYC, Intel Xeon).", "r²SCAN+rVV10 single point on a slab in our DFT code, with a search for lower electronic states, 2 runs (64 to 74 atoms): 62 to 86 s each on 16 vCPUs (AMD EPYC).", "optB88-vdW single point on a slab in our DFT code, with a search for lower electronic states, 2 runs (64 to 74 atoms): 23 to 314 s each on 16 vCPUs (AMD EPYC).", "RPBE single point on a slab in our DFT code, with a search for lower electronic states, 2 runs (64 to 74 atoms): 15 to 354 s each on 16 vCPUs (AMD EPYC).", "searches for saddles and their ends with a learned potential, and not DFT (74 atoms): 30 s on one shared H100.", "rev-vdW-DF2 force constants of an adsorbate by finite differences in our DFT code, 2 runs (74 atoms): 488 to 804 s each on 16 vCPUs (Intel Xeon)."]}